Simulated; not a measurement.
{"formula": "Co3O4", "space_group": "Fd-3m", "property": "the optical frequencies, with the atoms that move in each", "method": {"name": "lattice dynamics at Γ, starting from the crystal as relaxed in PBE", "program": "our DFT code", "run_in": "PBE", "as_run": ["Our DFT code calculated the vibrations at Γ by perturbation theory in PBE, for the relaxed crystal, in its magnetic order."], "in_general": "The harmonic frequencies at the zone centre of the primitive cell are calculated in the ground state's own method and magnetic order, for a metal or an insulator. They leave out the longitudinal shift, anharmonicity and the rest of the zone, so they can't show that a crystal is stable. Against 15 or more crystals' measurements, r²SCAN's and HSE06's highest frequency was typically 2 or 3% off, more if soft. Our DFT code gives the force constants, or VASP the forces on displaced atoms, from which our own scripts take them. The scripts impose the crystal's symmetry and the acoustic sum rule, and find the modes."}, "notes": ["Our DFT code calculated the vibrations at Γ by perturbation theory in PBE, for the relaxed crystal, in its magnetic order."], "values": {"lowest_optical_vibration_at_Γ_in_cm⁻¹": 181, "highest_vibration_at_Γ_without_the_longitudinal_shift_in_cm⁻¹": 619}, "structure": {"origin_choice": 2, "cell": {"a": 8.102}, "sites": [["Co", "8a", 0.125, 0.125, 0.125], ["Co", "16d", 0.5, 0.5, 0.5], ["O", "32e", 0.2628, 0.2628, 0.2628]], "relaxed_in": "PBE", "starting_structure": "a measured one from the Crystallography Open Database"}, "notes_on_the_results": {"notes": ["Optical vibrations at Γ in cm⁻¹, each with the element that has the largest share of its kinetic energy: 181 (×3, 92% Co), 211 (×3, 88% Co), 226 (×3, 81% Co), 336 (×2, 98% Co), 361 (×3, 93% Co), 418 (×3, 100% O), 442 (100% Co), 447 (×2, 100% O), 480 (×3, 95% O), 483 (×3, 81% O), 506 (×2, 98% O), 519 (×3, 67% O), 560 (×3, 98% O), 585 (×3, 88% O), 616 (100% O), 619 (100% O). In a polar crystal these are the transverse frequencies.", "Each element's frequency in cm⁻¹, if one of its atoms moved in every primitive cell, all in step, with the other atoms held, as a root mean square over sites and directions: Co 308 and O 494. The root mean square of all the frequencies at Γ, with the three acoustic ones as zero, is 424 cm⁻¹."]}, "run_times": {"this_calculation": ["Our DFT code, PBE DFPT Γ-point phonons with their ground state (14 atoms, 7×7×7 k-mesh, spin-polarised): 2.4 min on 16 vCPUs (AMD EPYC)."]}}